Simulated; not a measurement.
{"formula": "Sr2Ag2Al", "space_group": "Fdd2", "property": "relaxed structure and formation energy", "method": {"name": "r²SCAN", "program": "dft", "known_error": "On alloys and other crystals with few anions or none in our tests, it missed measured formation enthalpies by 0.05 eV per atom and volumes by 1.5% on average. Its competing phases and elements may have used any of our builds. Put on one zero, their energies agreed within 0.13 meV per atom in nine of ten, but about one magnetic run in fifty ended in another state."}, "notes": ["A learned potential took the relaxation's first steps, and DFT finished it. No distortion of lower symmetry was looked for, except any that an order of spins or orbitals brings, so the crystal may be unstable against one.", "The hull is built from a list of measured and predicted phases of these elements, in the same method. Most of those were relaxed by a learned potential and then loosely by DFT, which in a few left the potential's cell as it was.", "In our tests the cohesive energies of 22 transition metals missed by 0.4 eV per atom on average, and a compound carries its elements' errors in proportion.", "The states at the Fermi level are averaged over about 0.1 eV.", "The formation energy is relative to fcc Sr (ferromagnetic in r²SCAN, unlike the real metal; the moments lower that metal by about 8 meV per Sr atom), fcc Ag and fcc Al."], "caution": "Some of these results are doubtful; see the notes after them.", "values": {"formation_energy_eV_per_atom": -0.284, "energy_above_hull_meV_per_atom": 10, "cohesive_energy_eV_per_atom": 2.87, "band_gap_eV": 0.0, "states_at_fermi_level_per_eV_per_atom": 0.77, "unenhanced_sommerfeld_coefficient_mJ_per_K2_per_mol_of_atoms": 1.81, "density_g_per_cm3": 5.06, "volume_Å3_per_atom": 27.45, "magnetic_order": "none", "dimensions_of_bonding": 3, "is_polar": true, "nearest_neighbours_Å": {"Ag–Al": 2.7, "Sr–Ag": 3.28}, "neighbours": {"Sr": "6 Ag at 3.28 to 3.44 Å, 4 Al at 3.56 to 3.86 Å and 5 Sr (1 at 3.90, 2 at 3.91 and 2 at 4.00 Å)", "Ag": "2 Al at 2.70 and 2.72 Å (148° apart), 2 Ag at 3.07 Å and 6 Sr at 3.28 to 3.44 Å", "Al": "4 Ag (2 at 2.70 and 2 at 2.72 Å) and 8 Sr at 3.56 to 3.86 Å [distorted icosahedron]"}, "lowest_mixture_of_other_formulas": [{"formula": "SrAg", "space_group": "Pnma", "share_of_atoms": 0.64, "formation_energy_eV_per_atom": -0.289, "structure_is_from": "the Materials Project"}, {"formula": "SrAg2Al3", "space_group": "P6/mmm", "share_of_atoms": 0.24, "formation_energy_eV_per_atom": -0.302, "structure_is_from": "Alexandria"}, {"formula": "SrAl2", "space_group": "Imma", "share_of_atoms": 0.12, "formation_energy_eV_per_atom": -0.3, "structure_is_from": "the Materials Project"}], "energy_above_that_mixture_meV_per_atom": 10}, "structure": {"cell": {"a": 10.644, "b": 16.831, "c": 6.129}, "sites": [["Sr", "16b", 0.0837, 0.2013, 0], ["Ag", "16b", 0.0888, 0.1263, 0.4932], ["Al", "8a", 0, 0, 0.2635]], "relaxed_in": "r²SCAN", "before_relaxation": {"source": "a calculated one, made by putting other elements into a structure from the Materials Project or the Crystallography Open Database and relaxing it with the learned potential PET-OMat", "space_group": "Fdd2", "cell": {"a": 10.895, "b": 16.325, "c": 6.297}, "sites": [["Sr", "16b", 0.0833, 0.2009, 0], ["Ag", "16b", 0.0859, 0.1262, 0.4916], ["Al", "8a", 0, 0, 0.2504]]}}, "notes_on_the_results": {"notes": ["Learned potentials relaxed some other structures of this formula and put them higher, and DFT didn't calculate them, so one may still be lower. The nearest is in space group Immm, and is estimated to lie about 10 meV per atom higher.", "The relaxed crystal is itself among the listed phases, one built by analogy with a form of Sr₂Pd₂Al.", "No lower state came from starting with parallel or opposed spins."]}, "run_times": {"relaxation_and_ground_state": ["The learned potential PET-MAD, first guess at the structure, which DFT may not use (10 atoms): 12 s on 4 vCPUs (AMD EPYC).", "r²SCAN single point, 6 runs (10 atoms): from 15 s (144 k-points, light settings) to 44 s (144 k-points, spin-polarised, light settings) on 4 vCPUs (AMD EPYC), summing to 3.1 min.", "r²SCAN single point, 5 runs (spin-polarised, light settings): from 15 s (10 atoms, 144 k-points) to 37 s (20 atoms, 72 k-points) on 16 vCPUs (AMD EPYC), summing to 2.1 min.", "r²SCAN relaxation (10 atoms, 135 k-points, 5 steps): 12 s on 16 vCPUs (AMD EPYC).", "r²SCAN single point with band energies (10 atoms, 192 k-points, bands at 147 k-points): 26 s on 16 vCPUs (AMD EPYC).", "Together these used 58 vCPU-minutes."]}}